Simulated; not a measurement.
{"formula": "Cu2TiIn", "space_group": "Fm-3m", "property": "plasma frequency and Fermi velocity", "method": {"name": "r²SCAN", "program": "The DFT code and BoltzTraP2 26.3.1", "known_error": "In our tests on 28 metals, its plasma frequencies missed the measured ones by 13% in the median and were mostly too high, most of all in the magnets Fe and FeSn, at 1.7 and 2.6 times the measured."}, "notes": ["BoltzTraP2 interpolated the bands from 120 irreducible k-points. The sums over the Fermi surface are at 300 K, without spin–orbit coupling. The plasma frequency is Drude's, unscreened. All electrons are taken to have one mean free path λ, which isn't calculated. Correlations that make electrons heavier are left out."], "values": {"plasma_frequency_eV": 4.53, "rms_fermi_velocity_1e5_m_per_s": 5.14, "resistivity_times_mean_free_path_1e-16_ohm_m2": 12.4}, "structure": {"cell": {"a": 6.198}, "sites": [["Cu", "8c", 0.25, 0.25, 0.25], ["Ti", "4a", 0, 0, 0], ["In", "4b", 0.5, 0.5, 0.5]], "relaxed_in": "r²SCAN", "starting_structure": "a measured one from the Crystallography Open Database"}, "ground_state": {"method": "r²SCAN", "program": "dft", "energy_above_hull_meV_per_atom": 3, "magnetic_order": "none"}, "run_times": {"this_property": ["r²SCAN single point with band energies, 3 runs (4 atoms, 9×9×9 k-mesh): from 3 s (bands at 56 k-points) to 14 s (bands at 320 k-points) on 4 vCPUs (AMD EPYC), summing to 20 s.", "BoltzTraP2, band interpolation and Boltzmann transport, 2 runs (4 atoms, 3 bands): 4 s (120 irreducible k-points) and 6 s (56 irreducible k-points) on 4 vCPUs (AMD EPYC).", "Together these used 2.0 vCPU-minutes."]}}